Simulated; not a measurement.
{"formula": "Ca2Cr2O7", "space_group": "C2/m", "property": "effective masses", "method": {"name": "r²SCAN+U without spin–orbit coupling or phonons, as the bare bands' conductivity masses, averaged over each edge's carriers at 300 K", "program": "The DFT code and BoltzTraP2 26.3.1"}, "notes": ["A carrier's mass is the harmonic mean over directions.", "The distance to the next band is the least at one k-point, among the states within 0.1 eV of the edge.", "The moments are held in their order, which a real crystal may have lost at 300 K. Another order, even of nearly the same energy, can halve or double a heavy mass.", "These masses can depend strongly on the U, and with the same U two codes differed by a quarter in one of our tests. Real carriers in such a crystal may hop as small polarons, which are left out.", "The remaining notes are on the crystal's structure and ground state.", "r²SCAN+U can choose the wrong magnetic order, or give one to a crystal that really has none."], "caution": "Some of these results are doubtful; see the notes after them.", "structure": {"cell": {"a": 7.112, "b": 9.314, "c": 4.917, "beta": 101.72}, "sites": [["Ca", "4g", 0, 0.3068, 0], ["Cr", "4i", 0.2229, 0, 0.4102], ["O", "2c", 0, 0, 0.5], ["O", "4i", 0.3817, 0, 0.7135], ["O", "8j", 0.2365, 0.1493, 0.2227]], "relaxed_in": "r²SCAN+U (U = 1 eV on Cr)", "starting_structure": "a calculated one from the Alexandria database"}, "values": {"electron_mass_mₑ": 6.6, "electron_masses_by_direction_mₑ": {"at 4° from [101]": 4.8, "along b": 7.1, "at 17° from [10−1]": 9.8}, "electron_density_of_states_mass_mₑ": 5.4, "effective_density_of_conduction_states_at_300_K_per_cm3": 3.1e+20, "distance_to_the_next_conduction_band_of_its_spin_eV": 0.12, "hole_mass_mₑ": 13, "hole_masses_by_direction_mₑ": {"at 3° from the normal to the bc plane": 6.3, "at 3° from c": 25, "along b": 26}, "hole_density_of_states_mass_mₑ": 11, "effective_density_of_valence_states_at_300_K_per_cm3": 9.5e+20, "distance_to_the_next_valence_band_of_its_spin_eV": 0.0}, "ground_state": {"method": "r²SCAN+U", "program": "dft", "energy_above_hull_meV_per_atom": 91, "magnetic_order": "antiferromagnetic"}, "notes_on_the_results": {"notes": ["HSE06 puts a band edge in another valley, so the masses may differ from these.", "The gap of these bands, 0.47 eV, is well under HSE06's, 2.12, but HSE06 can overstate the gaps of such compounds, so either may be the nearer.", "The real crystal may be a metal, without these band edges.", "The magnetic cell is twice as large as the crystal's primitive cell. That folds the bands, so the next band can be the same one, brought from another wavevector.", "The remaining notes are on the crystal's structure and ground state.", "Another structure of this formula, one built by analogy with a form of Ca₂V₂O₇, in space group P-1, lies 36 meV per atom below the crystal.", "In its magnetic order, a distortion shifts atoms by up to 0.01 Å, which is averaged out in the structure that is given.", "In our tests on oxides of tetravalent or pentavalent Cr, so narrow a gap in r²SCAN with a U was typically a quarter of HSE06's. So it may be several times too narrow, though the only one that we could set against measurement was too wide."], "on_the_method": {"known_error": "We have no test on magnets or on bands as narrow as its electrons' and holes', whose masses depend strongly on the functional and the U, and whose real carriers often hop as small polarons."}}, "run_times": {"this_property": ["r²SCAN+U single point with band energies, 5 runs (22 atoms, 160 k-points, spin-polarised): from 38 s (bands at 1 k-point) to 2.6 min (bands at 320 k-points) on 16 vCPUs (AMD EPYC), summing to 8.2 min.", "BoltzTraP2, band interpolation and Boltzmann transport (22 atoms, 8 bands, 242 irreducible k-points): 4 s on 4 vCPUs (AMD EPYC).", "Together these used 2.2 vCPU-hours."]}}